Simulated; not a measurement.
{"formula": "Ba2ZnS2F2", "space_group": "P-4m2", "property": "refractive index and optical absorption", "method": {"name": "r²SCAN by independent particles, moved to HSE06's gap, without excitons, local fields, phonons or spin–orbit coupling", "program": "dft", "known_error": "In our tests on 54 crystals with direct gaps over 1.2 eV, it missed the refractive index measured below the gap by 3% on average, while Abbe numbers were about a quarter too high, and absorption near the edge was often only half the measured."}, "notes": ["The onsets share the error of HSE06's gap. In our tests on 150 semiconductors to which it gave 1 to 4 eV, HSE06 missed the measured gap by 0.3 eV on average, and was up to about 1 eV too narrow in ionic ones.", "The remaining notes are on the crystal's structure and ground state.", "The gap in r²SCAN is typically 20 to 30% too narrow, by our tests."], "structure": {"cell": {"a": 4.097, "c": 9.028}, "sites": [["Ba", "2g", 0, 0.5, 0.3204], ["Zn", "1a", 0, 0, 0], ["S", "2g", 0, 0.5, 0.8559], ["F", "1c", 0.5, 0.5, 0.5], ["F", "1d", 0, 0, 0.5]], "relaxed_in": "r²SCAN", "starting_structure": "a calculated one from the Open Quantum Materials Database"}, "values": {"refractive_index_at_long_wavelengths": 2.05, "electronic_permittivity": 4.19, "refractive_index_at_589_nm": 2.12, "refractive_index_at_589_nm_by_polarisation": {"across c": 2.15, "along c": 2.06}, "birefringence_at_long_wavelengths": 0.076, "birefringence_at_589_nm": 0.093, "abbe_number": 20, "onset_of_direct_absorption_at_1_per_μm_eV": 3.51, "onset_above_band_gap_eV": 0.21, "onset_of_direct_absorption_at_10_per_μm_eV": 4.31, "direct_absorption_at_589_nm_per_μm": 0, "efficiency_of_an_ideal_solar_cell_0.5_μm_thick_by_direct_absorption_percent": 1.4}, "ground_state": {"method": "r²SCAN", "program": "dft", "energy_above_hull_meV_per_atom": 52, "magnetic_order": "none"}, "notes_on_the_results": {"notes": ["Every transition is moved up by 0.64 eV, which makes the least direct gap 3.30 eV, as in HSE06. That is also its band gap.", "The transition across r²SCAN's least direct gap, at Γ, is weak: its Kane energy 2|p|²/m is 0.77 eV, as a mean over polarisations (1.2 across c and 0.00 along c). That is summed over the 2 transitions within about 0.03 eV of the lowest. The first transition at that point whose mean Kane energy is 1 eV or more lies 0.73 eV higher.", "Some polarisation reaches 1 per μm at 3.41 eV, and at 3.71 eV all of them do, a spread of 0.31 eV. By axis, it is first reached at 3.41 eV across c and 3.71 eV along c.", "Up to 10 eV, the mean ε₂, smoothed by 0.1 eV, has peaks of 1.1 at 4.4 eV, 6.3 at 5.4 eV and 6.5 at 6.9 eV."]}, "run_times": {"this_property": ["HSE06 single point (7 atoms, 64 k-points): 11 s on 16 vCPUs (AMD EPYC).", "r²SCAN single point with independent-particle optics (7 atoms, 100 k-points, 50-point k-mesh for the optics, 69 bands, k·p interpolation between the k-points): 27 s on 4 vCPUs (AMD EPYC).", "r²SCAN single point with independent-particle optics (7 atoms, 100 k-points, 1 k-point for the optics, 24 empty bands): 12 s on 4 vCPUs (AMD EPYC).", "Together these used 5.5 vCPU-minutes."]}}